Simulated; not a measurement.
{"formula": "Ni9Zn2Sb", "space_group": "P4/mmm", "property": "orbital make-up of the electronic states", "method": {"name": "r²SCAN, with Löwdin's projections of the states", "program": "our DFT code", "known_error": "In our tests on 61 crystals, our DFT code and VASP agreed within 0.05 eV on a centre and 1 point on a share nine times in ten, but another choice of orbitals often changes a share by 10 to 60% of itself, and typically moves a centre by 0.1 eV, or by 0.3 for an early metal's d and 0.7 for a metal's p."}, "notes": ["Our DFT code projects the states on free atoms' orbitals, made orthogonal by Löwdin's method, and our own script averages over energy, so counts and shares are approximate.", "A shell's centre is the mean energy of the middle 80% of its filled states, over all its element's atoms, and its marks are the means around their 10% and 90% points. Its count includes its share of the bonds, so a formally empty shell has one too.", "In our tests against measurement (in arXiv:1505.05245 and arXiv:2007.11150), r²SCAN put the d states of Zn and Cd 1.6 to 3.2 eV too high.", "Energies are from the Fermi level, and states are counted down to −12 eV, or −17 for Zn 3d, Sb 5s and Sb 5p. A shell may have gaps between its marks, so its centre is a mean and needn't be a level. Weight in a distant band can pull a mark far out, and the centre too.", "Densities of states are of both spins, and are converged to about 5%, except beside narrow peaks and in dips. Those at the Fermi level are averaged over about 0.1 eV, so beside a steep edge they take in its tail.", "The rest of the states lies in shells that aren't named, such as most elements' outer s, or in no orbital, as between the atoms. Most metals' empty p shells aren't projected on, so their neighbours' counts and shares take in part of that weight.", "These states are calculated without spin–orbit coupling, which would split Sb 5p.", "The remaining notes are on the crystal's structure and ground state.", "r²SCAN can give a metal moments that are too large, or that the real one lacks, and can choose the wrong order."], "caution": "The crystal's structure or ground state is in some doubt; see the notes after the results.", "values": {"filled_shells": {"Ni 3d": {"electrons_per_atom": 8.9, "centre_eV": -1.86, "lower_mark_eV": -3.6, "upper_mark_eV": -0.6}, "Zn 3d": {"electrons_per_atom": 10.0, "centre_eV": -7.18, "lower_mark_eV": -7.4, "upper_mark_eV": -6.5}, "Sb 5s": {"electrons_per_atom": 1.6, "centre_eV": -10.85, "lower_mark_eV": -12.7, "upper_mark_eV": -3.9}, "Sb 5p": {"electrons_per_atom": 3.5, "centre_eV": -5.36, "lower_mark_eV": -7.6, "upper_mark_eV": -2.4}}, "states_at_the_fermi_level_per_eV_per_atom": 0.57, "mean_states_per_eV_per_atom_in_ranges_from_the_fermi_level": {"−1.5 to 0 eV": 2.1, "−0.3 to 0 eV": 0.85, "0 to 0.3 eV": 0.5, "0 to 1.5 eV": 0.45}, "shares_at_the_fermi_level_percent": {"Ni 3d": 78, "Sb 5p": 3, "Sb 5s": 1, "Zn 3d": 1, "the rest": 17}, "states_at_the_fermi_level_per_eV_per_atom_of_its_element": {"Ni 3d": 0.59, "Zn 3d": 0.021, "Sb 5s": 0.067, "Sb 5p": 0.23}}, "structure": {"cell": {"a": 3.615, "c": 10.602}, "sites": [["Ni", "1a", 0, 0, 0], ["Ni", "2e", 0, 0.5, 0.5], ["Ni", "2g", 0, 0, 0.3375], ["Ni", "4i", 0, 0.5, 0.1772], ["Zn", "2h", 0.5, 0.5, 0.3399], ["Sb", "1c", 0.5, 0.5, 0]], "relaxed_in": "r²SCAN", "starting_structure": "a calculated one from the Alexandria database"}, "ground_state": {"method": "r²SCAN", "program": "our DFT code", "energy_above_hull_meV_per_atom": 21, "magnetic_order": "antiferromagnetic", "kind_of_order_is_decided_in_this_method": false}, "notes_on_the_results": {"notes": ["Within 1.5 eV of the Fermi level the density of states, per eV and atom and averaged over about 0.1 eV, is highest (3.04) at −1.30 eV. It stays above half of that from −1.68 to −0.48 eV, which reaches beyond those 1.5 eV. Within 1.5 eV of the Fermi level it is lowest (0.31) at the upper end of that range.", "The remaining notes are on the crystal's structure and ground state.", "The magnetic order is undecided, since the lowest states are too close to rank with confidence."]}, "run_times": {"this_property": ["Our DFT code, r²SCAN single point with density of states (24 atoms, 300 k-points, 1,296-point k-mesh for the density of states, spin-polarised): 1.9 min on 16 vCPUs (AMD EPYC)."]}}